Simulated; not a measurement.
{"formula": "Cs2K3NaCl6", "space_group": "C2/m", "property": "effective masses", "method": {"name": "r²SCAN+rVV10 without spin–orbit coupling or phonons, as the bare bands' conductivity masses, averaged over each edge's carriers at 300 K", "program": "The DFT code and BoltzTraP2 26.3.1", "known_error": "We have no test on bands as narrow as its holes', whose masses depend strongly on the functional, and whose real carriers often hop as small polarons, while in our tests the electrons' masses of 12 semiconductors were 8% off HSE06's."}, "notes": ["A carrier's mass is the harmonic mean over directions.", "The distance to the next band is the least at one k-point, among the states within 0.1 eV of the edge.", "Coordinates of k are in the reciprocal axes of the conventional cell.", "The remaining notes are on the crystal's structure and ground state.", "The gap of a halide in r²SCAN+rVV10 is typically 25 to 35% too narrow, by our tests."], "structure": {"cell": {"a": 7.938, "b": 13.611, "c": 7.734, "beta": 109.9}, "sites": [["Cs", "4g", 0, 0.167, 0], ["K", "2c", 0, 0, 0.5], ["K", "4h", 0, 0.3308, 0.5], ["Na", "2b", 0, 0.5, 0], ["Cl", "4i", 0.2957, 0, 0.2456], ["Cl", "8j", 0.2414, 0.3481, 0.2653]], "relaxed_in": "r²SCAN+rVV10", "starting_structure": "a calculated one from the Alexandria database"}, "values": {"electron_mass_mₑ": 0.44, "electron_masses_by_direction_mₑ": {"at 3° from the normal to the ab plane": 0.43, "across that direction": 0.45}, "electron_density_of_states_mass_mₑ": 0.44, "effective_density_of_conduction_states_at_300_K_per_cm3": 7.3e+18, "conduction_bottom_at": "Γ", "distance_to_the_next_conduction_band_eV": 1.56, "hole_mass_mₑ": 14, "hole_masses_by_direction_mₑ": {"along b": 11, "at 18° from the normal to the ab plane": 13, "at 18° from a": 18}, "hole_density_of_states_mass_mₑ": 17, "effective_density_of_valence_states_at_300_K_per_cm3": 1.7e+21, "valence_top_at": "near k = (0.16, 0.49, 0.13)", "distance_to_the_next_valence_band_eV": 0.0}, "ground_state": {"method": "r²SCAN+rVV10", "program": "dft", "energy_above_hull_meV_per_atom": 58, "magnetic_order": "none"}, "notes_on_the_results": {"notes": ["The valence band comes within 0.02 eV of its top at Γ too."]}, "run_times": {"this_property": ["r²SCAN+rVV10 single point with band energies, 5 runs (12 atoms, 3×3×3 k-mesh): from 4 s (bands at 46 k-points) to 14 s (bands at 181 k-points) on 16 vCPUs, summing to 45 s.", "r²SCAN+rVV10 single point with band energies, 2 runs (12 atoms, 3×3×3 k-mesh): 5 s (bands at 1 k-point) and 7 s (bands at 5 k-points) on 4 vCPUs (Intel Xeon).", "BoltzTraP2, band interpolation and Boltzmann transport (12 atoms, 13 bands, 473 irreducible k-points): 21 s on 4 vCPUs (Intel Xeon).", "Together these used 14 vCPU-minutes."]}}